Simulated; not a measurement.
{"guest": "S", "face": "CoSi₂(111)", "about": "S in place of Co, from the face inwards. That bears on whether it gathers at the face of a growing film of CoSi2, or is buried in it. The face was cut from the crystal with a = 5.35 Å, with Si outermost. ", "method": "Plane-wave PAW DFT in VASP 6.6.1, with its usual datasets at 450 eV. rev-vdW-DF2 made the structures, from the proposals of the learned potential PET-MAD. RPBE, BEEF-vdW and r²SCAN+rVV10 are single points on those, with all lengths scaled to each one's own lattice. The face is an ideal one, in a small cell with no other defect, and energies are electronic unless they say otherwise. The slab is Co16Si32, 10.7 Å thick with its lowest 12 atoms held, in a cell of 0.50 nm² by 24.3 Å. Its k-mesh is 3×3 for structures and 5×5 for energies, which are extrapolated from a Gaussian smearing of 0.2 eV, and have a dipole correction. The slab's runs have no spin, and each state was tested for a magnet from one start in rev-vdW-DF2. Against rev-vdW-DF2's, lengths are +0.7% in RPBE, +0.2% in BEEF-vdW, -0.7% in r²SCAN+rVV10. The guest is counted from H2S less H2, in the gas, and the atom that it replaces from ferromagnetic solid Co, which needn't be in equilibrium with this compound.", "search": "One Co atom was replaced in each of 2 of its planes. At each site, PET-MAD relaxed 32 starts up to 1.5 Å off the site, and DFT the lowest one or two that stayed within 2.4 Å of it and left the other atoms on theirs. Any structure in which whole planes of the film had slid was set aside, even if lower, since these values are for the unfaulted film. The guest may be lower between the atoms, on top of the face, or where a neighbour has filled the site, none of which is sought here, and nor is any barrier.", "known_errors": ["Our check against measurements, mostly quoted ones, had only lone atoms in pure metals, with no halogen and only two on a lattice site. It added the interstitials' zero-point energies. For the deepest H's energy against the enthalpy of solution in the bulk, in 14 cases (H), rev-vdW-DF2 was off by a mean 0.11 eV (24% of their mean size), and by 21% in the changes between them, which met our mark. The first figure is 42% in RPBE, 52% in BEEF-vdW and 23% in r²SCAN+rVV10. For the face's state against the deepest, beside the enthalpy of segregation, in 15 cases (C, S, Si and H), rev-vdW-DF2 was off by a mean 0.29 eV (23% of their mean size), and by 56% in the changes between them, which missed our mark. The first figure is 25% in RPBE, 25% in BEEF-vdW and 30% in r²SCAN+rVV10. Those on a lattice site were off by 0.70 eV (50%) and 0.75 eV (79%), against measurements that we had marked beforehand as weak.", "In random samples, the differences between a case's states and tops moved by a mean 0.01 eV (1% of their mean size) and at most 0.10 eV, in 174 cases, with two more k-points each way in rev-vdW-DF2. Lone atoms' formation energies then moved by a mean 0.01 eV (1% of their mean size) and at most 0.14 eV, in 171 cases. The Bader charges' grid wasn't tested.", "Our DFT code, a second code with its own datasets, differed on the energies between states and tops by a mean 0.02 eV (1% of their mean size) and at most 0.14 eV, in 122 cases, and in r²SCAN+rVV10 by a mean 0.02 eV (1% of their mean size) and at most 0.15 eV, in 122 cases. It didn't repeat the formation energies.", "On lattice sites, a larger slab moved those differences in rev-vdW-DF2 by a mean 0.11 eV (13% of their mean size) and at most 0.53 eV, in 18 cases, and the formation energies by a mean 0.09 eV (5% of their mean size) and at most 0.59 eV, in 20 cases.", "Between the atoms, a larger slab moved those differences in rev-vdW-DF2 by a mean 0.08 eV (4% of their mean size) and at most 0.37 eV, in 9 cases, and the formation energies by a mean 0.05 eV (4% of their mean size) and at most 0.20 eV, in 9 cases.", "With three times the starts, on the same potential, 1 of 119 states and 1 of 15 tops were new or over 0.05 eV lower."], "sites": [{"site_under_the_outermost_atoms_Å": 0.7, "the_guest_lies": "beside or over the vacancy, rather than in it", "formation_energy_eV": {"rev-vdW-DF2": 0.44, "RPBE": 0.94, "BEEF-vdW": 0.58, "r²SCAN+rVV10": 0.4, "range": "0.54 eV, 92% of their mean size", "signs": "agree"}, "energy_over_that_at_3.8_Å_eV": {"rev-vdW-DF2": -1.42, "RPBE": -1.45, "BEEF-vdW": -1.61, "r²SCAN+rVV10": -1.48, "range": "0.19 eV, 13% of their mean size", "signs": "agree"}, "in_rev-vdW-DF2": {"move_off_the_site_Å": 1.88, "height_over_the_clean_face's_outermost_atoms_Å": 1.19, "nearest_neighbours_Å": {"Si": [2.39, 2.39, 2.39]}, "bader_charge_e": -0.99, "largest_move_of_a_film_atom_Å": 0.1, "it_and_its_neighbours_Å": "S 0.00 0.00 1.19; Si 0.00 2.09 0.02; Si 1.81 -1.05 0.02; Si -1.81 -1.04 0.02"}}, {"site_under_the_outermost_atoms_Å": 3.8, "the_guest_lies": "in the site", "formation_energy_eV": {"rev-vdW-DF2": 1.86, "RPBE": 2.39, "BEEF-vdW": 2.19, "r²SCAN+rVV10": 1.88, "range": "0.53 eV, 25% of their mean size", "signs": "agree"}, "in_rev-vdW-DF2": {"move_off_the_site_Å": 0.2, "height_over_the_clean_face's_outermost_atoms_Å": -3.58, "nearest_neighbours_Å": {"Si": [2.51, 2.51, 2.51, 2.57, 2.57, 2.57, 2.66, 2.67]}, "bader_charge_e": -1.22, "largest_move_of_a_film_atom_Å": 0.54, "it_and_its_neighbours_Å": "S 0.00 0.00 -3.58; Si 2.06 -1.19 -2.78; Si 0.00 2.38 -2.78; Si -2.06 -1.19 -2.78; Si 2.06 1.19 -4.56; Si 0.00 -2.38 -4.56; Si -2.06 1.19 -4.56; Si 0.00 0.00 -0.92; Si 0.00 0.00 -6.25"}}], "run_times": ["rev-vdW-DF2 single points on a crystal at several volumes in VASP, 2 runs (2 to 3 atoms): 390 to 432 s each on 16 vCPUs (AMD EPYC).", "RPBE single points on a crystal at several volumes in VASP, 2 runs (2 to 3 atoms): 37 to 76 s each on 16 vCPUs (AMD EPYC).", "BEEF-vdW single points on a crystal at several volumes in VASP, 2 runs (2 to 3 atoms): 399 to 445 s each on 16 vCPUs (AMD EPYC).", "r²SCAN+rVV10 single points on a crystal at several volumes in VASP, 2 runs (2 to 3 atoms): 148 to 214 s each on 16 vCPUs (AMD EPYC).", "a search with the learned potential PET-MAD, 3 runs (48 atoms): 43 to 87 s each on 16 vCPUs (AMD EPYC).", "rev-vdW-DF2 relaxation of a slab in VASP, with the learned potential PET-MAD choosing the steps, 4 runs (48 atoms): 300 to 480 s each on 16 vCPUs (AMD EPYC, Intel Xeon).", "rev-vdW-DF2 single point on a slab in VASP, with Bader's charges by critic2, 3 runs (48 atoms): 471 to 617 s each on 16 vCPUs (AMD EPYC, Intel Xeon).", "RPBE, BEEF-vdW and r²SCAN+rVV10 single points on a slab in VASP, 3 runs (48 atoms): 1,105 to 1,640 s each on 16 vCPUs (AMD EPYC, Intel Xeon).", "rev-vdW-DF2 test for spin in VASP, 3 runs (48 atoms): 543 to 848 s each on 16 vCPUs (Intel Xeon).", "rev-vdW-DF2 relaxation of a molecule, and its single points in four functionals, in VASP, 2 runs (2 to 3 atoms): 132 to 206 s each on 16 vCPUs (AMD EPYC)."]}